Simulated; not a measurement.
{"formula": "K14Fe4O13", "space_group": "P2_1/c", "property": "band gap", "method": {"name": "HSE06, without phonons or spin–orbit coupling", "program": "dft", "known_error": "In our tests on 44 magnetic insulators of 3d metals, HSE06 missed the measured gap, mostly an edge of absorption, by 0.7 eV on average, and was usually too wide."}, "notes": ["Whether the gap is direct is judged in the zone of the magnetic cell, which is twice as large as the crystal's primitive cell and folds its bands.", "Excitations within a partly filled d shell can absorb light far below this gap.", "The remaining notes are on the crystal's structure and ground state.", "r²SCAN+U can choose the wrong magnetic order, or give one to a crystal that really has none."], "values": {"band_gap_eV": 3.41, "gap_type": "direct", "least_direct_gap_eV": 3.41, "sizes_of_the_largest_moments_within_atomic_spheres_μB": {"Fe": 3.73, "O": 0.21}}, "structure": {"cell": {"a": 6.672, "b": 29.549, "c": 6.683, "beta": 119.08}, "sites": [["K", "4e", 0.2183, 0.114, 0.4572], ["K", "4e", 0.2218, 0.7192, 0.945], ["K", "4e", 0.2241, 0.229, 0.4425], ["K", "4e", 0.229, 0.001, 0.4582], ["K", "4e", 0.2388, 0.6117, 0.9556], ["K", "4e", 0.3534, 0.0504, 0.0034], ["K", "4e", 0.3696, 0.6513, 0.5018], ["Fe", "4e", 0.1492, 0.1636, 0.0016], ["Fe", "4e", 0.1552, 0.5544, 0.4994], ["O", "2a", 0, 0, 0], ["O", "4e", 0.0271, 0.1037, 0.9982], ["O", "4e", 0.0611, 0.7063, 0.4985], ["O", "4e", 0.1708, 0.1718, 0.7326], ["O", "4e", 0.1748, 0.5566, 0.2301], ["O", "4e", 0.4324, 0.1696, 0.2718], ["O", "4e", 0.4408, 0.5567, 0.7659]], "relaxed_in": "r²SCAN+U (U = 2.5 eV on Fe)", "starting_structure": "a measured one from the Crystallography Open Database"}, "ground_state": {"method": "r²SCAN+U", "program": "dft", "energy_above_hull_meV_per_atom": 0, "band_gap_eV": 2.5, "magnetic_order": "antiferromagnetic"}, "run_times": {"this_property": ["HSE06 single point with band energies (124 atoms, 4 k-points, bands at 1 k-point, spin-polarised): 5.4 min on 32 vCPUs (Intel Xeon)."]}}